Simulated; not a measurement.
{"formula": "Li2O", "space_group": "P4_2/mnm", "property": "Bader charges", "method": {"name": "r²SCAN, with Bader's analysis of the density", "program": "our DFT code", "known_error": "In our tests on over 100 crystals, our DFT code's and VASP's mean charges of an element differed by 0.01 e in the median, and by about 0.3 e at most, in perchlorates, where our DFT code's match a calculation with all the electrons."}, "notes": ["A Bader charge is not an oxidation state: in a salt it's usually smaller, and in an alloy it also counts how the atoms share the space.", "Our own script averages the atoms' charges, and gives any maximum of the density on a bond between two like atoms of a non-metal or metalloid to those atoms.", "The remaining notes are on the crystal's structure and ground state.", "The gap in r²SCAN is typically 20 to 30% too narrow, by our tests."], "structure": {"cell": {"a": 4.278, "c": 3.06}, "sites": [["Li", "4f", 0.3122, 0.3122, 0], ["O", "2a", 0, 0, 0]], "relaxed_in": "r²SCAN", "starting_structure": "a calculated one from the Open Quantum Materials Database"}, "values": {"mean_charges_e": {"Li": 0.87, "O": -1.75}, "mean_basin_volumes_Å3": {"Li": 3.2, "O": 21.6}}, "ground_state": {"method": "r²SCAN", "program": "our DFT code", "energy_above_hull_meV_per_atom": 73, "magnetic_order": "none"}, "notes_on_the_results": {"notes": ["The remaining notes are on the crystal's structure and ground state.", "The crystal lies 73 meV per atom above another structure of this formula, a measured one (COD 4121514) in space group Fm-3m."]}, "run_times": {"this_property": ["Our DFT code, r²SCAN single point with Bader charges (6 atoms, 648 k-points): 5 s on 4 vCPUs (AMD EPYC)."]}}